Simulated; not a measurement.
{"material": "amorphous Al₇₉Na₂₁ oxide", "family": "silicate glasses and oxynitrides", "design": {"base": "Al", "second": "Na", "second_percent": 21, "third": null, "third_percent": 0, "fourth": null, "fourth_percent": 0, "nitrogen": 0}, "nominal_atomic_percent": {"Al": 34.5, "Na": 9.17, "O": 56.33}, "method": "One cell of this glass, which learned potentials quenched from the melt and DFT then relaxed. One cell's values scatter about the glass's. Springs kept the hot anions from pairing. So fast a quench leaves more disorder than a real glass has, and the composition may really crystallise or unmix. VASP then calculated the cells in r²SCAN+rVV10 at one k-point, without spin. A cell counts as relaxed if no force is over 0.15 eV/Å. A learned potential proposes how the ions follow a strain or a field, and directions in which it slides are pinned. That can leave one cell's modulus a fifth too high. The moduli are Voigt's averages, an upper bound. Neighbours are counted within 1.32 times the cation's usual distance to its three nearest anions, and their means are over the cations. The mean bond length averages each kind of bond's median. The formation energy is from the elements' crystals and molecules, whose runs had their own cutoff and k-meshes, with no correction. The electrons' responses are plain r²SCAN's. The spectrum is of independent electrons on a finer mesh, with the empty bands raised by HSE06's shift. Tauc's line is fitted where α is 30,000 to 200,000 per cm, and no gap is given where it ends well below the cells' lowest transitions. The index is at 633 nm, from ε∞ in a finite field, with that spectrum's dispersion.", "check_against_measurements": {"summary": "Against measurements on dense films and bulk glasses of oxides and oxynitrides, this method's mean error, and its root-mean-square error in a change, were: density 1% low and 5% (45 cases); Young's modulus 18% low and 21% (29 cases); index 1% high and 3% (34 cases); dielectric constant κ 3% low and 37% (76 cases); Tauc gap 13% low and 23% (31 cases, and 1 with no value). Over amorphous materials of all sorts, they were 1% high and 2% for 50 bond lengths, and 1% high and 13% for 53 coordination numbers. No formation energy or thermal conductivity was compared.", "properties": {"density": {"bar": "met", "least_change_taken_as_resolved": "12%"}, "Young's modulus": {"bar": "missed, with an error in a change of 21% (23% among films), against a bar of 11% and 64% for predicting no change", "least_change_taken_as_resolved": "26%"}, "refractive index": {"bar": "missed, with an error in a change of 4.1% among films, against a bar of 3.5% and 19% for predicting no change", "least_change_taken_as_resolved": "7%"}, "dielectric constant κ": {"bar": "missed, with an error in a change of 37% (45% among films), against a bar of 15% and 90% for predicting no change", "least_change_taken_as_resolved": "45%"}, "Tauc gap": {"bar": "missed, with an error in a change of 23%, against a bar of 9% and 39% for predicting no change", "least_change_taken_as_resolved": "26%"}, "mean bond length": {"bar": "missed, with an error in a change of 2.7% among films, against a bar of 2% and 22% for predicting no change", "least_change_taken_as_resolved": "4%"}, "mean coordination number": {"bar": "missed, with an error in a change of 13% (15% among films), against a bar of 10% and 69% for predicting no change", "least_change_taken_as_resolved": "17%"}}}, "atoms_in_the_cell": {"Al": 34, "Na": 10, "O": 56}, "density_g_per_cm3": 2.801, "youngs_modulus_gpa": 107.867, "mean_coordination": 4.364, "mean_bond_length_angstrom": 1.945, "formation_energy_ev_per_atom": -3.027, "static_dielectric_constant": 7.567, "refractive_index": 1.61, "tauc_gap_ev": 5.019, "bulk_modulus_gpa": 83.338, "shear_modulus_gpa": 41.995, "electronic_dielectric_constant": 2.551, "hse06_gap_between_levels_at_gamma_ev": 4.795, "failures": [], "structure_from_the_learned_potential": {"cubic_cell_side_angstrom": 10.667, "positions_angstrom": {"Al": [[0.457, 4.039, 10.147], [8.437, 4.924, 0.356], [1.529, 8.171, 3.021], [5.245, 9.237, 7.14], [4.536, 6.297, 7.258], [3.377, 2.363, 0.633], [5.682, 2.36, 6.022], [5.146, 10.361, 4.477], [7.599, 8.053, 0.618], [10.471, 6.072, 7.698], [4.721, 1.222, 8.66], [7.477, 0.483, 7.851], [4.406, 4.456, 4.401], [5.031, 7.929, 10.247], [4.807, 0.182, 1.476], [1.77, 3.099, 3.302], [4.412, 7.393, 4.439], [9.322, 6.756, 2.421], [7.718, 0.408, 2.953], [1.667, 1.09, 9.152], [10.663, 0.367, 3.909], [9.889, 4.798, 4.785], [2.775, 9.383, 0.115], [6.253, 3.129, 0.732], [2.38, 10.618, 2.689], [8.454, 8.413, 6.953], [7.317, 8.275, 3.954], [8.465, 2.107, 5.307], [4.94, 4.194, 8.641], [5.954, 5.98, 2.226], [7.338, 0.41, 0.062], [2.333, 6.292, 9.343], [10.299, 0.314, 7.076], [7.327, 6.179, 8.712]], "Na": [[9.999, 1.629, 0.793], [1.934, 5.607, 5.132], [7.267, 5.477, 5.433], [10.29, 8.88, 9.541], [10.427, 7.972, 5.096], [8.795, 3.449, 2.646], [8.868, 3.213, 8.174], [2.645, 1.705, 5.907], [2.149, 9.146, 7.624], [2.602, 5.581, 1.747]], "O": [[4.977, 2.709, 7.653], [0.263, 7.082, 2.862], [2.419, 3.3, 1.715], [1.642, 10.054, 9.661], [5.031, 3.767, 10.288], [0.306, 3.871, 3.8], [6.38, 0.784, 9.225], [8.152, 7.818, 5.373], [1.459, 1.321, 3.45], [9.864, 0.918, 5.415], [9.855, 4.046, 0.737], [7.037, 9.501, 7.306], [4.608, 7.862, 7.968], [1.247, 0.827, 7.445], [7.659, 1.92, 3.794], [1.163, 7.074, 8.278], [9.106, 0.859, 8.233], [2.969, 0.629, 1.147], [3.248, 7.578, 10.263], [4.593, 9.637, 0.091], [7.691, 2.087, 0.512], [8.23, 9.572, 10.544], [4.127, 10.252, 3.067], [8.194, 8.166, 2.451], [4.795, 8.869, 5.428], [9.988, 9.249, 7.031], [5.02, 1.976, 1.324], [8.752, 6.906, 7.903], [7.226, 1.633, 6.531], [2.873, 7.369, 3.713], [10.607, 5.912, 5.95], [4.57, 5.164, 2.833], [7.681, 4.702, 9.507], [8.788, 6.637, 0.673], [2.917, 3.601, 4.558], [5.794, 3.821, 5.157], [0.781, 2.31, 9.972], [8.892, 3.713, 5.743], [6.984, 4.638, 1.494], [3.549, 5.331, 8.34], [1.117, 9.626, 3.99], [4.211, 6.026, 5.567], [1.731, 5.178, 10.47], [8.787, 5.579, 3.597], [6.687, 7.561, 9.594], [6.837, 9.976, 4.098], [3.323, 1.752, 9.559], [9.454, 0.271, 2.681], [6.011, 5.439, 7.72], [6.021, 7.086, 3.736], [4.294, 10.552, 7.68], [1.989, 9.126, 1.666], [10.444, 4.641, 8.635], [4.754, 1.13, 5.271], [6.587, 10.617, 1.625], [5.865, 7.366, 1.129]]}}, "structure_relaxed_by_dft": {"cubic_cell_side_angstrom": 10.66, "positions_angstrom": {"Al": [[0.46, 4.036, 10.133], [8.428, 4.91, 0.347], [1.525, 8.156, 3.014], [5.239, 9.23, 7.146], [4.525, 6.292, 7.249], [3.365, 2.349, 0.636], [5.68, 2.364, 6.024], [5.14, 10.356, 4.479], [7.596, 8.045, 0.612], [10.468, 6.071, 7.685], [4.724, 1.229, 8.66], [7.48, 0.484, 7.852], [4.401, 4.45, 4.403], [5.031, 7.922, 10.236], [4.803, 0.174, 1.476], [1.763, 3.093, 3.306], [4.405, 7.394, 4.438], [9.305, 6.744, 2.414], [7.711, 0.409, 2.955], [1.675, 1.086, 9.143], [10.657, 0.371, 3.908], [9.875, 4.797, 4.777], [2.777, 9.38, 0.114], [6.239, 3.123, 0.746], [2.372, 10.601, 2.686], [8.452, 8.413, 6.95], [7.305, 8.27, 3.951], [8.454, 2.109, 5.304], [4.954, 4.2, 8.641], [5.951, 5.972, 2.227], [7.338, 0.411, 0.069], [2.334, 6.292, 9.335], [10.3, 0.324, 7.071], [7.33, 6.18, 8.698]], "Na": [[10.002, 1.645, 0.802], [1.928, 5.607, 5.108], [7.264, 5.47, 5.428], [10.286, 8.859, 9.537], [10.41, 7.971, 5.085], [8.779, 3.445, 2.636], [8.852, 3.218, 8.152], [2.654, 1.726, 5.915], [2.144, 9.14, 7.625], [2.623, 5.561, 1.736]], "O": [[4.984, 2.714, 7.657], [0.251, 7.069, 2.871], [2.417, 3.29, 1.722], [1.639, 10.046, 9.653], [5.028, 3.772, 10.291], [0.297, 3.862, 3.796], [6.383, 0.793, 9.224], [8.134, 7.812, 5.374], [1.459, 1.315, 3.446], [9.859, 0.932, 5.412], [9.849, 4.037, 0.724], [7.032, 9.494, 7.31], [4.599, 7.854, 7.967], [1.259, 0.829, 7.435], [7.647, 1.922, 3.792], [1.165, 7.073, 8.266], [9.11, 0.862, 8.234], [2.964, 0.613, 1.141], [3.248, 7.574, 10.252], [4.598, 9.623, 0.095], [7.684, 2.088, 0.529], [8.221, 9.564, 10.536], [4.123, 10.243, 3.068], [8.179, 8.153, 2.446], [4.79, 8.864, 5.432], [9.985, 9.251, 7.011], [5.01, 1.965, 1.326], [8.76, 6.908, 7.899], [7.223, 1.631, 6.531], [2.864, 7.352, 3.712], [10.595, 5.916, 5.936], [4.576, 5.143, 2.83], [7.675, 4.698, 9.487], [8.781, 6.626, 0.665], [2.905, 3.605, 4.562], [5.79, 3.825, 5.164], [0.797, 2.313, 9.964], [8.88, 3.716, 5.742], [6.981, 4.63, 1.492], [3.548, 5.321, 8.338], [1.111, 9.615, 3.98], [4.203, 6.021, 5.557], [1.719, 5.187, 10.465], [8.765, 5.568, 3.588], [6.685, 7.556, 9.58], [6.832, 9.971, 4.101], [3.328, 1.748, 9.56], [9.445, 0.268, 2.679], [6.009, 5.451, 7.712], [6.007, 7.086, 3.729], [4.297, 10.55, 7.684], [1.993, 9.105, 1.662], [10.443, 4.634, 8.614], [4.753, 1.139, 5.266], [6.583, 10.61, 1.629], [5.868, 7.347, 1.12]]}}, "run_times": ["melt and quench on the learned potential PET-MAD-S 1.6 (with VASP's single points, to correct its pressure), 6 runs (100 to 101 atoms): 4,866 to 6,395 s each on 4 vCPUs (AMD EPYC, Intel Xeon).", "r²SCAN+rVV10 relaxation in VASP, 6 runs (100 to 101 atoms): 320 to 614 s each on 16 vCPUs (AMD EPYC, Intel Xeon).", "r²SCAN response to a field in VASP, 4 runs (100 to 101 atoms): 1,049 to 1,581 s each on 16 vCPUs (AMD EPYC).", "r²SCAN+rVV10 force constants in VASP, 4 runs (100 to 101 atoms): 866 to 1,132 s each on 16 vCPUs (AMD EPYC).", "r²SCAN+rVV10 elastic constants in VASP, 6 runs (100 to 101 atoms): 1,191 to 2,320 s each on 16 vCPUs (AMD EPYC, Intel Xeon).", "HSE06 levels in VASP, 4 runs (100 to 101 atoms): 139 to 165 s each on 16 vCPUs (AMD EPYC).", "r²SCAN optical spectrum in VASP, 4 runs (100 to 101 atoms): 482 to 588 s each on 16 vCPUs (AMD EPYC)."]}